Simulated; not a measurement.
{"series": "Loss of NH2 from M(NtBu)(NH2)3 as a radical, in the gas", "what_changes": "the central atom, M", "about": "These values are gathered from the members' own records, and the series may have further members that aren't given here. A pair of members is compared in the methods that have both. The methods disagree on it if two put it in opposite orders, each by more than any stated margin, and it's otherwise too close to tell if one is within that margin. Signs are counted likewise. A percentage is null where the mean size is within the margin. Agreement between methods doesn't show that they're right.", "quantities": [{"quantity": "the reaction's enthalpy at 298 K, in kJ/mol", "methods_and_checks": ["Single points, in Gaussian bases, on PBE0-D3(BJ) structures, with shared vibrational and spin–orbit terms. CCSD(T) is in a triple-zeta basis, with MP2's correction to quadruple zeta. A member may never have been made. The check that follows covers only the members that are marked as within it. On 30 measured transition metals' bond enthalpies (nearly all to F, Cl or methyl, and none of them to Zr or Hf), ωB97M-V is off by a mean of 18 kJ/mol (4.8%), and passes the marks that were set beforehand."], "members": [{"member": "V(NtBu)(NH2)3", "note": "ωB97M-V's reaction energy is 28 kJ/mol below CCSD(T)'s 337 (both electronic), so the main value is unsure.", "ωB97M-V": 294.8, "PBE0-D3(BJ)": 298.8, "r²SCAN-D4": 319.8, "ωB97M(2)": 339.3, "CCSD(T)": 322.4}, {"member": "Nb(NtBu)(NH2)3", "ωB97M-V": 391.8, "PBE0-D3(BJ)": 385.1, "r²SCAN-D4": 380.2, "ωB97M(2)": 396.1, "CCSD(T)": 389.8}, {"member": "Ta(NtBu)(NH2)3", "ωB97M-V": 427.1, "PBE0-D3(BJ)": 417.9, "r²SCAN-D4": 411.4, "ωB97M(2)": 430.9, "CCSD(T)": 423.9}], "agreement": {"margin": 4.0, "all methods": {"on_each_member's_sign": {"agree": 3, "disagree": 0}, "on_each_pair's_order": {"agree": 3, "disagree": 0}}, "PBE0-D3(BJ) against ωB97M-V": {"on_each_member's_sign": {"agree": 3, "disagree": 0}, "on_each_pair's_order": {"agree": 3, "disagree": 0}, "mean_difference": -3.97, "mean_absolute_difference_as_percent_of_the_mean_size": 1.8, "mean_absolute_difference_in_changes_between_members_as_percent_of_their_mean_size": 10.0}, "r²SCAN-D4 against ωB97M-V": {"on_each_member's_sign": {"agree": 3, "disagree": 0}, "on_each_pair's_order": {"agree": 3, "disagree": 0}, "mean_difference": -0.767, "mean_absolute_difference_as_percent_of_the_mean_size": 4.7, "mean_absolute_difference_in_changes_between_members_as_percent_of_their_mean_size": 30.8}, "ωB97M(2) against ωB97M-V": {"on_each_member's_sign": {"agree": 3, "disagree": 0}, "on_each_pair's_order": {"agree": 3, "disagree": 0}, "mean_difference": 17.5, "mean_absolute_difference_as_percent_of_the_mean_size": 4.7, "mean_absolute_difference_in_changes_between_members_as_percent_of_their_mean_size": 30.8}, "CCSD(T) against ωB97M-V": {"on_each_member's_sign": {"agree": 3, "disagree": 0}, "on_each_pair's_order": {"agree": 3, "disagree": 0}, "mean_difference": 7.47, "mean_absolute_difference_as_percent_of_the_mean_size": 2.9, "mean_absolute_difference_in_changes_between_members_as_percent_of_their_mean_size": 23.3}}}, {"quantity": "the length of the bond that breaks, in Å", "methods_and_checks": ["Relaxed in PBE0-D3(BJ), in the DFT code. On 33 measured gas-phase bond lengths, PBE0-D3(BJ) is off by a mean of 0.009 Å (0.5%), and passes the marks that were set beforehand."], "members": [{"member": "V(NtBu)(NH2)3", "PBE0-D3(BJ)": 1.852}, {"member": "Nb(NtBu)(NH2)3", "PBE0-D3(BJ)": 1.997}, {"member": "Ta(NtBu)(NH2)3", "PBE0-D3(BJ)": 1.991}]}]}